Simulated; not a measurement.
{"formula": "LiHgPdF6", "space_group": "P4_2nm", "property": "Bader charges", "method": {"name": "r²SCAN, with Bader's analysis of the density", "program": "our DFT code", "known_error": "In our tests on over 100 crystals, our DFT code's and VASP's mean charges of an element differed by 0.01 e in the median, and by about 0.3 e at most, in perchlorates, where our DFT code's match a calculation with all the electrons."}, "notes": ["Sites are numbered by element in the order of the structure's list, and are given only where an element's atoms differ by 0.05 e or more.", "A Bader charge is not an oxidation state: in a salt it's usually smaller, and in an alloy it also counts how the atoms share the space.", "Our own script averages the atoms' charges, and gives any maximum of the density on a bond between two like atoms of a non-metal or metalloid to those atoms.", "The values leave out spin–orbit coupling.", "The remaining notes are on the crystal's structure and ground state.", "r²SCAN can choose the wrong magnetic order, or give one to a crystal that really has none."], "caution": "The crystal's structure or ground state is in some doubt; see the notes after the results.", "structure": {"cell": {"a": 4.823, "c": 10.252}, "sites": [["Li", "2a", 0, 0, 0], ["Hg", "2a", 0, 0, 0.3434], ["Pd", "2a", 0, 0, 0.6701], ["F", "4c", 0.1808, 0.1808, 0.8367], ["F", "4c", 0.2088, 0.2088, 0.5228], ["F", "4c", 0.2171, 0.2171, 0.1638]], "relaxed_in": "r²SCAN", "starting_structure": "a calculated one from the Alexandria database"}, "values": {"mean_charges_e": {"Li": 0.93, "Hg": 1.37, "Pd": 1.62, "F": -0.65}, "charges_of_unlike_sites_e": {"F1": -0.67, "F2": -0.67, "F3": -0.62}, "mean_basin_volumes_Å3": {"Li": 3.3, "Hg": 18.0, "Pd": 12.5, "F": 14.2}}, "ground_state": {"method": "r²SCAN", "program": "our DFT code", "energy_above_hull_meV_per_atom": 56, "magnetic_order": "ferromagnetic", "kind_of_order_is_decided_in_this_method": false}, "notes_on_the_results": {"notes": ["The remaining notes are on the crystal's structure and ground state.", "The magnetic order is undecided, since the lowest states are too close to rank with confidence.", "Without a U, the gap in r²SCAN of a compound with moments on an open d shell can be several times too narrow."]}, "run_times": {"this_property": ["Our DFT code, r²SCAN single point with Bader charges (18 atoms, 196 k-points, spin-polarised): 44 s on 16 vCPUs (Intel Xeon)."]}}